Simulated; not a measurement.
{"formula": "InAs", "space_group": "F-43m", "property": "sound speeds, the Debye temperature, and rough estimates of the thermal conductivity", "method": {"name": "Christoffel's equation for sound, starting from the crystal as relaxed in r²SCAN+D4", "program": "dft", "run_in": "r²SCAN+D4", "by_quantity": ["Debye temperature, longitudinal speed of sound, transverse speed of sound: r²SCAN+D4, from the elastic constants"], "in_general": "The elastic constants, from strained cells in the ground state's own method, give the speeds and the Debye temperature. Cahill's model gives the conductivity of a glass, and Slack's formula a rough one for the crystal, with no scattering calculated and the anharmonicity guessed from Poisson's ratio. In our test on 51 measured crystals, with r²SCAN's elastic constants, Slack's was typically off by a factor of 2.6, either way. The ground state's own program gives the stresses. Our own scripts fit the elastic constants to them, and apply the published formulas."}, "values": {"longitudinal_sound_speed_of_a_polycrystal_in_km/s": 4.19, "shear_sound_speed_of_a_polycrystal_in_km/s": 2.28, "Debye_mean_of_the_sound_speeds_in_km/s": 2.52, "highest_sound_speed_in_any_direction_in_km/s": 4.46, "lowest_sound_speed_in_any_direction_in_km/s": 1.83, "acoustic_impedance_of_a_polycrystal_in_MRayl": 23.4, "Debye_temperature_from_the_elastic_constants_in_K": 246, "least_lattice_thermal_conductivity_at_300_K_by_Cahill's_model_in_W/(m_K)": 0.5, "lattice_thermal_conductivity_at_300_K_by_Slack's_formula_in_W/(m_K)": 9.7}, "structure": {"cell": {"a": 6.088}, "sites": [["In", "4a", 0, 0, 0], ["As", "4c", 0.25, 0.25, 0.25]], "relaxed_in": "r²SCAN+D4", "starting_structure": "a measured one from the Crystallography Open Database"}, "notes_on_the_results": {"notes": ["Sound, from the elastic constants by the DFT code's r²SCAN+D4: in a polycrystal 4.19 km/s lengthwise and 2.28 in shear, from a bulk modulus of 59.3 GPa, a shear modulus of 29.0 GPa and a density of 5.58 g/cm³. Its acoustic impedance is 23.4 MRayl.", "The three waves' speeds in km/s are 3.88, 2.64 and 2.64 along a. Over all directions they range from 1.83 to 4.46.", "Debye temperature: 246 K, from a mean speed of 2.52 km/s, which is over the single crystal's directions and weights the slowest waves most.", "Cahill's model gives 0.50 W/(m K) at 300 K for the conductivity that its lattice would have as a glass, which is roughly the least that it could have.", "Slack's formula gives 9.7 W/(m K) at 300 K, for 2 atoms in the primitive cell and a Grüneisen parameter of 1.71, which is only guessed from Poisson's ratio, 0.29. No scattering of phonons was calculated.", "A scan of these strained cells with the program dftd4 found no sharp step in D4."]}, "run_times": {"this_calculation": ["r²SCAN+D4 relaxation in a fixed cell for the elastic constants, 2 runs (2 atoms, 19×19×19 k-mesh, 3 steps): 26 to 32 s each on 16 vCPUs (Intel Xeon).", "r²SCAN+D4 relaxation in a fixed cell for the elastic constants (2 atoms, 19×19×19 k-mesh, 1 step): 11 s on 4 vCPUs (Intel Xeon).", "dftd4, D4 dispersion coefficients under strain (2 atoms): 2 s on 4 vCPUs (AMD EPYC).", "Together these used 16 vCPU-minutes."]}}